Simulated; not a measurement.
{"formula": "La3Mg2Ag", "space_group": "P4/mmm", "property": "a calculation that gave no result", "of": {"calculation": "magnetocrystalline anisotropy", "settings": {"functional": "r2SCAN", "self-consistent": false}}, "method": {"name": "magnetocrystalline anisotropy, for the crystal as relaxed in r²SCAN", "program": "dft"}, "caution": "The crystal's structure or ground state is in some doubt; see the notes after the results.", "structure": {"cell": {"a": 3.93, "c": 11.709}, "sites": [["La", "1a", 0, 0, 0], ["La", "2g", 0, 0, 0.3444], ["Mg", "2h", 0.5, 0.5, 0.1682], ["Ag", "1d", 0.5, 0.5, 0.5]], "relaxed_in": "r²SCAN", "starting_structure": "a calculated one from the Alexandria database"}, "ground_state": {"method": "r²SCAN", "program": "dft", "energy_above_hull_meV_per_atom": 11, "magnetic_order": "ferromagnetic", "kind_of_order_is_decided_in_this_method": false}, "notes_on_the_results": {"notes": ["The anisotropy is not settled, since the spins' response to spin–orbit coupling could not be solved.", "The remaining notes are on the crystal's structure and ground state.", "The magnetic order is undecided, since the lowest states are too close to rank with confidence. DFT often gives a metal weak moments that the real one lacks, so this one's may not be real."]}, "run_times": {"this_calculation": ["r²SCAN single point with force-theorem magnetic anisotropy, stopped by an error (6 atoms, 200 k-points, spin-polarised): 23 s on 16 vCPUs (AMD EPYC)."]}}